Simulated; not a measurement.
{"material": "amorphous Ge₃₇Se₆₃", "nominal_atomic_percent": {"Ge": 37.0, "Se": 63.0}, "how_its_cells_were_made": "A learned potential (a NEP) cooled 6 melts of about 100 atoms (starting temperature 1200 K) at 0.7 K/ps, under 0.3 GPa, and another, PET-MAD, annealed them. VASP, in r²SCAN+rVV10 without spin, then relaxed each glass's atoms and volume at 0 K. The melts were cooled under a load, which was chosen to bring six trial glasses near their measured densities. So fast a quench leaves more disorder than a real glass has, and the composition may really crystallise or unmix.", "cell": "Number 6 of 6. One cell's values scatter about the glass's.", "atoms_in_the_cell": {"Ge": 37, "Se": 63}, "structure": {"method": "A learned potential's quench, last relaxed in r²SCAN+rVV10 by our DFT code.", "cubic_cell_side_angstrom": 14.349, "positions_angstrom": {"Ge": [[13.35, 12.17, 4.66], [8.16, 3.19, 5.01], [4.27, 0.47, 0.02], [13.77, 10.97, 1.26], [6.6, 13.45, 9.67], [3.31, 6.35, 10.39], [4.03, 0.83, 7.82], [12.97, 7.66, 1.86], [6.99, 10.42, 11.01], [10.97, 1.63, 13.95], [8.3, 8.21, 13.3], [6.26, 4.42, 3.81], [0.18, 2.7, 14.12], [5.99, 7.81, 4.76], [8.49, 10.24, 4.18], [1.05, 4.02, 11.06], [1.78, 12.87, 6.58], [3.08, 8.04, 7.15], [12.5, 13.51, 8.19], [3.9, 11.59, 8.26], [3.41, 3.94, 12.96], [0.06, 4.81, 2.58], [10.79, 6.4, 9.16], [3.16, 3.18, 2.26], [6.6, 1.3, 2.72], [7.25, 2.54, 8.5], [9.69, 3.12, 1.95], [6.1, 9.72, 1.6], [2.86, 11.26, 0.28], [8.51, 5.14, 10.94], [10.71, 10.26, 13.63], [9.96, 13.24, 11.77], [10.81, 10.91, 6.71], [0.45, 0.69, 9.43], [14.27, 6.72, 9.22], [9.52, 7.47, 6.07], [2.29, 7.95, 1.48]], "Se": [[0.41, 9.33, 2.69], [9.6, 12.13, 5.07], [4.6, 6.04, 12.31], [0.04, 12.68, 9.38], [1.7, 1.27, 7.37], [4.51, 7.92, 9.03], [4.02, 10.71, 2.32], [8.98, 3.5, 7.24], [9.41, 1.23, 12.25], [10.7, 12.11, 8.77], [5.24, 2.08, 13.02], [7.98, 5.88, 13.16], [13.5, 2.73, 1.99], [10.17, 4.09, 4.02], [0.4, 6.22, 0.63], [6.28, 7.49, 2.4], [9.94, 8.43, 0.61], [6.7, 3.66, 10.52], [12.54, 1.36, 9.06], [4.38, 13.31, 6.36], [12.09, 11.98, 2.6], [1.26, 12.7, 4.19], [2.27, 1.17, 1.25], [7.35, 12.75, 11.85], [6.38, 10.06, 5.3], [7.95, 11.12, 2.06], [8.03, 0.8, 4.51], [13.07, 9.98, 13.52], [8.49, 7.02, 9.51], [12.36, 8.06, 9.78], [13.63, 4.47, 9.06], [0.97, 12.62, 0.64], [1.59, 1.49, 11.25], [9.34, 9.28, 7.57], [10.66, 3.99, 14.35], [13.08, 0.95, 13.19], [0.84, 7.29, 7.06], [11.25, 6.04, 6.82], [1.25, 7.38, 11.04], [10.2, 0.83, 1.74], [9.51, 9.47, 11.58], [6.13, 9.29, 13.58], [2.87, 4.33, 9.37], [12.57, 14.09, 5.88], [10.75, 4.43, 10.5], [1.89, 4.19, 3.96], [4.73, 2.3, 3.89], [5.28, 2.73, 7.17], [3.31, 10.23, 6.28], [2.29, 9.22, 13.64], [8.22, 0.39, 8.56], [13.1, 6.21, 3.89], [3.87, 6.86, 5.21], [10.05, 12.44, 14.14], [7.25, 3.36, 1.61], [5.96, 13.85, 1.43], [13.02, 10.28, 6.09], [3.94, 12.77, 13.12], [3.91, 4.88, 0.87], [6.56, 11.36, 8.56], [7.36, 6.4, 6.11], [4.53, 0.23, 10.06], [9.94, 8.33, 3.93]]}}, "density": {"method": "The volume that VASP's r²SCAN+rVV10 gave after the learned potential's quench.", "known_error": "It was about 4% under the measured density in 32 chalcogenide glasses and films.", "g_per_cm3": 4.31}, "thermal_conductivity": {"method": "Calculated by the harmonic theory of Allen and Feldman, in r²SCAN+rVV10 without spin, by our plane-wave PAW DFT code. That relaxed the cell's atoms again at its volume, to 0.003 eV/Å, and found its force constants by perturbation theory, at 300 eV and Γ. They were interpolated to 4×4×4 wavevectors, with the long-ranged forces of the Born charges. A mode's diffusivity sums its couplings to the others by the heat flux, and we gave that sum's delta function a Gaussian's standard deviation of 0.41 meV, which is four spacings of the lower half of the modes. The modes have Bose–Einstein statistics, and the structure is frozen at every temperature. Anharmonicity, the long free paths of sound waves, any electrons' heat and a film's interfaces are left out.", "known_error": "It usually reads low, and it failed its check on changes. For about 35 chalcogenide glasses and films at room temperature, it gave a median of about 0.75 of the measured value, and 0.6 to 1.15 for eight in ten. Most bulk selenides read about 0.7, as did Ge₂Sb₂Te₅, the best-measured film, while one laboratory's films and two Te-rich glasses mostly read high. It followed the changes among bulk Ge–Ga–Se glasses, but among like tellurides it did worse than assuming none. Other temperatures are unchecked, and many such glasses soften or crystallise below 600 K.", "at_300_k_w_per_m_k": 0.161, "along_x_y_and_z_at_300_k_w_per_m_k": [0.19, 0.154, 0.138], "by_temperature_w_per_m_k": {"100 K": 0.14, "150 K": 0.151, "200 K": 0.156, "250 K": 0.159, "300 K": 0.161, "400 K": 0.162, "500 K": 0.163, "600 K": 0.163}}, "dielectric_response": {"method": "Perturbation theory in r²SCAN+rVV10 by our DFT code, on one shifted k-point, with the ions' part from the harmonic modes at Γ. One soft mode can dominate that part in a cell.", "known_error": "These weren't checked against measurements, and defect levels in a quenched cell's gap can inflate them. In 99 chalcogenide cells the electronic constant was a median 6% above that of a method in VASP, and the static one 9%.", "electronic_dielectric_constant": 7.06, "static_dielectric_constant": 11.2, "mean_born_charges_e": {"Ge": 2.34, "Se": -1.38}}, "run_times": ["r²SCAN+rVV10 relaxation, perturbation theory with a field and Allen–Feldman sums in our DFT code (100 atoms): 1,124 s on 16 vCPUs (AMD EPYC)."]}